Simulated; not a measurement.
{"formula": "CaZr4(PO4)6", "space_group": "R-3", "property": "lattice thermal conductivity", "of": {"temperature_K": 600}, "method": {"name": "the phonons' Boltzmann equation with three-phonon, four-phonon and isotope scattering, and wave-like tunnelling between branches, on forces from r²SCAN", "program": "The DFT code, phono3py 4.13 and FourPhonon 1.3, with our own scripts for the force constants", "known_error": "In our tests near 300 K, some in PBEsol, crystals that were too anharmonic for this method or had imaginary modes came out at 0.3 to 4 times the measured value."}, "notes": ["The crystal is taken as perfectly ordered, and any mixing of its elements on one kind of site, as in a solid solution, would usually lower the conductivity, and greatly if their masses differ widely.", "An element's sites are numbered in the order in which the structure lists them.", "Wavevectors q are in the reciprocal axes of the conventional cell.", "The remaining notes are on the crystal's structure and ground state.", "The gap in r²SCAN is typically 20 to 30% too narrow, by our tests."], "caution": "Some of these results are doubtful; see the notes after them.", "values": {"conductivity_W_per_m_K": null}, "structure": {"cell": {"a": 8.857, "c": 22.641}, "sites": [["Ca", "3a", 0, 0, 0], ["Zr", "6c", 0, 0, 0.1485], ["Zr", "6c", 0, 0, 0.3613], ["P", "18f", 0.0109, 0.293, 0.7469], ["O", "18f", 0.0086, 0.1964, 0.8036], ["O", "18f", 0.0131, 0.8302, 0.917], ["O", "18f", 0.0406, 0.2132, 0.4096], ["O", "18f", 0.042, 0.2088, 0.6932]], "relaxed_in": "r²SCAN", "starting_structure": "a calculated one from the Materials Project"}, "ground_state": {"method": "r²SCAN", "program": "dft", "energy_above_hull_meV_per_atom": 0, "magnetic_order": "none"}, "notes_on_the_results": {"notes": ["The conductivity isn't settled, since the calculation gives its phonons a mean width of 13.3% of their frequencies, which is too wide for the method, whose limit is 8%. That width may be the method's error, since the crystal has stiff bonds, with phonons up to 1249 cm⁻¹, and where such bonds swing, as in a molecular ion, this method can overstate four-phonon scattering. Without four-phonon scattering, whose calculated rates are unsure once they are so high, the mean width would be 5.3%. The fitted force constants give no imaginary phonon.", "The solution itself came to 1.08 W/(m K), as a mean over directions. That and the figures below may be far off, and count as no values. In our tests, crystals that were too anharmonic mostly came out at 0.4 to 0.9 times their measured conductivities, but CuI at 4 times. The force constants were fitted to the forces in 48 randomly displaced supercells, with Born charges found by perturbation theory with r²SCAN.", "By direction, the solution came to 1.13 W/(m K) in the plane of a and b, and 0.99 along c.", "The heat capacity is 2.44 MJ/(m³ K). In displacements as large as classical thermal motion's, the cubic forces are 18% of the harmonic ones. The strongest bonds set that figure, which says little of a loosely held atom. Over all the modes, most of which carry little heat, the phonons' widths are on average 13.3% of their frequencies, and would be 5.3% without four-phonon scattering. Four-phonon collisions make 46% of the scattering of those that carry the heat.", "Half of the heat is carried by phonons below 93 cm⁻¹, and nine tenths below 362, in a spectrum that reaches 1249 and whose widest gap runs from 659 to 966. Half is carried by free paths of over 0.75 nm, in modes that hold 2.2% of the heat capacity. Half is carried by phonons that are faster than 2.3 km/s, and half by those that live longer than 0.37 ps. These medians follow whichever modes still carry the heat, so more scattering can raise them.", "By frequency, in steps of 50 cm⁻¹ from zero, the shares of the heat are 34, 18, 15, 10, 3, 4, 2, 6 and 2%, with 5% above 450. By branch, counted from the lowest at each wavevector, the first 6 carry 24, 9, 5, 5, 3 and 2%, and the other 99 together 53%.", "These are the 8 modes with the largest shares of the heat on this mesh of 225 wavevectors, each with its number of equivalent wavevectors, its frequency, speed and lifetime, and their joint share: branch 1 at q = (1/5, 0, 0), ×6, 33 cm⁻¹, 3.9 km/s, 4.3 ps, 12.1%; branch 2 at q = (0, 1/5, 1/3), ×6, 34 cm⁻¹, 3.2 km/s, 2.4 ps, 3.6%; branch 1 at q = (0, 1/5, 1/3), ×6, 33 cm⁻¹, 3.6 km/s, 1.8 ps, 3.4%; branch 1 at q = (1/5, 0, 1/3), ×6, 36 cm⁻¹, 3.7 km/s, 1.5 ps, 3.1%; branch 2 at q = (0, 0, 1/3), ×2, 20 cm⁻¹, 4.1 km/s, 5.9 ps, 3.0%; branch 1 at q = (0, 0, 1/3), ×2, 20 cm⁻¹, 4.1 km/s, 5.9 ps, 3.0%; branch 3 at q = (0, 0, 1/3), ×2, 31 cm⁻¹, 6.1 km/s, 1.4 ps, 1.6%; branch 2 at q = (1/5, 0, 1/3), ×6, 42 cm⁻¹, 3.9 km/s, 0.53 ps, 1.2%. The modes nearest Γ also stand for the longer waves that the mesh misses, so their shares, and those of the lowest frequencies, depend on the mesh. The four-phonon rates are sampled at random, so the lifetime and share of a mode that is scattered mostly that way can be far off.", "It would be 35% higher without four-phonon scattering, the same with one isotope of each element, and the same by relaxation times. Tunnelling between modes gives 77% of it, or 0.84 W/(m K), which is left out of the shares of the heat above. Our own correction for the longest sound waves, which phono3py's mesh samples poorly, gives 2% of the conductivity. In grains of 100 nm, whose walls scatter every phonon, it is 1.07 W/(m K), or 99% as much. Of the heat in those grains, tunnelling aside, half is carried below 99 cm⁻¹ and nine tenths below 368, and the lowest three branches carry 35%. With the bulk crystal's tunnelling, the conductivity within such a grain is 1.11 W/(m K) along a, 1.11 along b and 0.98 along c. Tunnelling isn't calculated again for the mean values without four-phonon scattering, with one isotope of each element and in grains, but is held at 0.84 W/(m K).", "By the fitted force constants, the lowest optical mode at Γ is 62 cm⁻¹, with 86% of its kinetic energy on O (44% on O4 and 23% on O1); and the lowest mode of the waves that double the cell, at q = (1/2, 0, 1/2), is 47 cm⁻¹, with 59% of its kinetic energy on O (18% on O4 and 17% on O1), 22% on Zr (16% on Zr2) and 12% on P.", "At 600 K its phonons are strongly damped. Heat then also shifts their frequencies, which is left out, and can change the value by a third or more. The widths and the four-phonon share may be too high, and the conductivity too low, since the crystal has stiff bonds, with phonons up to 1249 cm⁻¹, and where such bonds swing, as in a molecular ion, this method can overstate four-phonon scattering.", "A separate calculation of its harmonic spectrum, by frozen waves, found no imaginary mode at its own wavevectors."]}, "run_times": {"this_property": ["Drawing of randomly displaced supercells: 4 s on 4 vCPUs (AMD EPYC).", "r²SCAN single point, 52 runs: from 9 s (105 atoms, 2 k-points) to 51 s (175 atoms, 4 k-points) on 16 vCPUs (AMD EPYC), summing to 19 min.", "r²SCAN DFPT permittivity and Born charges with their ground state (35 atoms, 25 k-points, further k-points of its own for the field's response): 26 s on 16 vCPUs (AMD EPYC).", "phono3py and FourPhonon, phonon Boltzmann transport with three-phonon scattering and randomly sampled four-phonon processes, after a fit of force constants to given forces (35 atoms, 225 three-phonon q-points): 8.7 min on 16 vCPUs (Intel Xeon).", "Together these used 7.6 vCPU-hours."]}}